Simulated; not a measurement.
{"subject": "ZnSe with P on 6.25% of the Se sites (1.4×10²¹ cm⁻³)", "series": ["Dopants on 6.25% of the Se sites of ZnSe (1.4×10²¹ cm⁻³)", "P on Se in ZnSe"], "host": {"name": "ZnSe", "space_group": "F-43m", "conventional_vectors_ang": {"a": [5.667, 0.0, 0.0], "b": [0.0, 5.667, 0.0], "c": [0.0, 0.0, 5.667]}, "about": "Its lattice was relaxed beforehand in our DFT code, with r²SCAN.", "conduction_edge_at": "Γ", "valence_edge_at": "Γ"}, "cell": {"about": "One neutral dopant in a periodic cell with the undoped lattice, so the dopants form an ordered array, all of them substitutional, with no pairs, clusters or compensating defects. It doesn't show whether so much can be dissolved, or how much of it would be active in a real sample. In particular, one neutral dopant can't form a negative DX centre by taking another's electron.", "formula": "Zn16Se15P", "nearest_dopants_apart_ang": 9.8, "vectors_ang": [[-5.667, 5.667, 5.667], [5.667, -5.667, 5.667], [5.667, 5.667, -5.667]]}, "structure": {"method": "r²SCAN in VASP 6.6.1 (our patched build), on a k-mesh of 3×3×3, through Γ, with our own optimiser. PBEsol first relaxed 6 starts with no symmetry in a cell of 64 atoms: the dopant on its site, with its neighbours moved out or in, with a bond broken in either of two ways, and shaken. r²SCAN then relaxed the lowest few there, each with the symmetry that it nearly had, and the best once more with no symmetry and a bond stretched. The lowest, and up to three others that might be lower at this concentration, were then relaxed in this cell. A form with less symmetry is taken only if it's lower by about 0.03 eV. In r²SCAN, a dopant whose valence differs from the replaced atom's began with a moment, and unless one is given lost it, or was lower without it. A hybrid's own relaxation, which wasn't run, might trap a carrier that this leaves free.", "site": "Se site, beside 4 Zn", "point_group": "-43m", "keeps_the_site's_symmetry": true, "dopant's_move_ang": 0.0, "bonds_ang": ["Zn 2.310", "Zn 2.310", "Zn 2.310", "Zn 2.310"], "the_replaced_atom's_bonds_ang": ["Zn 2.454", "Zn 2.454", "Zn 2.454", "Zn 2.454"], "atoms_near_the_dopant_ang": ["P 0.000 0.000 0.000", "Zn -1.334 -1.334 -1.334", "Zn 1.334 1.334 -1.334", "Zn 1.334 -1.334 1.334", "Zn -1.334 1.334 1.334", "Se 0.009 -2.825 2.825", "Se 0.009 2.825 -2.825", "Se -2.825 0.009 2.825", "Se 2.825 2.825 -0.009", "Se 2.825 -0.009 2.825", "Se -2.825 2.825 0.009", "Se -0.009 2.825 2.825", "Se -0.009 -2.825 -2.825", "Se 2.825 0.009 -2.825", "Se 2.825 -2.825 0.009", "Se -2.825 -0.009 -2.825", "Se -2.825 -2.825 -0.009"]}, "lattice_strain": {"method": "r²SCAN in VASP 6.6.1 (our patched build): the doped cell's stress, less the undoped cell's and corrected for the plane waves' cutoff and the forces left on its atoms, over the host's stiffness. This is the strain that would free the cell, to first order, averaged over the dopant's orientations. It includes the free carriers' own effect. The bands below are at the undoped lattice, and the gap's further change is the undoped host's under this strain, in r²SCAN.", "known_error": "Against measured lattices, for 17 dopants in Si, Ge, diamond, GaAs, GaSb and two oxides, the median error in the strain over the dopants' density was 0.25 Å³, or 9%, with every sign right, which passed our check. In those oxides, Nb's in SrTiO₃ was 1% too large, and Sn's in In₂O₃ 37% too small. It has no layered host.", "mean_linear_strain_percent": -0.293, "linear_strain_over_the_dopants'_density_ang3": -2.13, "gap's_further_change_eV": 0.038}, "bands": {"method": "Each method is a self-consistent run in VASP 6.6.1 (our patched build) on the structure above, with a Gaussian smearing of 0.08 eV and no spin–orbit coupling. Our own script unfolds its orbitals by projecting them on the host's Bloch states. A doped cell's band edge is where most of the weight of the host's edge state has gone, so the dopant's own states may lie in the gap beyond it. Where the dopant splits degenerate states, an edge or valley is the mean of those that fold onto one k-point of the cell. Changes are from the same cell with no dopant, and an edge's own shift is against the mean potential at the cores of the host's atoms beyond the dopant's neighbours. A share on an atom is that of the weight within all the atoms' spheres. Carriers count as free where over half of their orbital (or 35%, if that gives a whole number of them) lies on the host's few states nearest the edge, or nearly all on its nearest dozen, and the edge itself holds some. Two filled orbitals that share one such state evenly count as one. The plane waves reach 430 eV, with the PAW files P_GW, Se_GW and Zn_GW. The undoped host's Fermi surface for that many carriers comes from fine k-meshes of its primitive cell, in the same method, at 0 K, and gives the rigid bands' values. The unfolded band's shift and slope at 4 pairs of k-points then give the values with the dopant, and those with the same carriers in a uniform background in its place. Those points lie away from the array's Bragg planes, on HSE06's surface for the nearest of 0.5, 1, 2 or 3 carriers in the cell. An ordered array also slows an orbital just by mixing in the host's states that it folds nearby, as a random alloy wouldn't. So the slope is divided by that which the same mixture of up to 14 of the nearest would have in the rigid bands. The Fermi level and the edges keep the array's repulsion between those states, except among nearly level ones, whose mean is taken. The optical mass is ne²/ε₀ωp², with ωp unscreened, so a measured plasma edge lies lower by about √ε∞. It has no enhancement by phonons. None of these functionals has the carriers' dynamical screening, which narrows a real doped crystal's gap, and only the hybrid has part of their exchange. The absorption edge is the lowest vertical transition that the carriers don't block, whether or not it's allowed, with no excitons or band tails. The band that holds no carriers is taken to shift as its edge does. The array folds host states near the valence edge onto each other, and the dopant's self-consistent potential mixes them. The scattering potential is the root-mean-square matrix element between those that first become nearly level, about 0.21 eV from the edge and 0.78 Å⁻¹ apart, times the cell's volume. Where a second band is nearly level at the same wavevector, the mean includes the element with it too, which may be zero by symmetry. In the Born approximation the rate of scattering between them goes as its square. It isn't a mobility, and says nothing of scattering between other states. It's left out where the dopant mixes them strongly with further levels.", "known_error": "The masses missed our check against measured plasma energies: for 10 pairs of host and dopant, HSE06's median error was 32%, and the meta-GGAs' 19 to 34%. In HSE06, Mo in In₂O₃ got no mass, and counts as a miss. P in Ge was within 1%, Sn in In₂O₃ about 10% too light, C in GaAs 45% too heavy, and Nb in SrTiO₃ 65% too light. Two labs' masses for Al in ZnO themselves differ by a factor of 1.8. The rise of the absorption edge, or of the Fermi level over the valence edge, missed our check: for 10 donors in oxides and GaN, HSE06's was always above the measured one, by a median of 0.24 eV, or 82%, and the meta-GGAs' by 0.23 to 0.29 eV. It had the right order in 39 of the 41 pairs of one lab's samples that differ by over 0.05 eV. The gap's narrowing by carriers missed our check: for Si in β-Ga₂O₃ and Zn in GaAs, HSE06 gave only about 12% of that inferred from measurements, and the meta-GGAs about 5%. In our tests on F in ZnO and Al in Si, a cutoff of 620 eV with finer grids moved the meta-GGAs' change of gap, Fermi level and mass by at most 1%. For Al in 54 atoms of Si, a finer k-mesh moved HSE06's by 3%, 1% and under 1%. The array's shape matters. For 147 dopants in two shapes of cell, scaled to one concentration, r²SCAN's change of gap differed by a median of 0.012 eV (28% of it), and for one in ten by over 0.04 eV, or more than its own size. Between two shapes of cell, for 120 donors and acceptors in r²SCAN, the dopant's effect on the Fermi level differed by a median of 0.006 eV (2% of its depth), and for one in ten by over 0.04 eV (9%). Its effect on the mass differed by under 4% of the mass for nine in ten. ", "HSE06, a screened hybrid": {"k_mesh": "2×2×2, shifted off Γ", "spin": "It was run without spin.", "outcome": "Each dopant gives 1 free hole to the host's valence band, or 1.4×10²¹ cm⁻³.", "undoped_gap_eV": 2.377, "gap_change_eV": -0.078, "conduction_edge": {"shift_eV": 0.137, "weight_kept_percent": 99, "on_the_dopant_percent": 3.3}, "valence_edge": {"shift_eV": 0.214, "weight_kept_percent": 90, "on_the_dopant_percent": 12.0, "split_between": [{"shift_eV": -0.594, "weight_percent": 8}, {"shift_eV": 0.214, "weight_percent": 90}]}, "free_holes": {"with_the_dopant": {"fermi_level_below_the_valence_edge_eV": 0.191, "fermi_level_below_the_conduction_edge_eV": 2.491, "absorption_edge's_rise_eV": 0.305, "optical_mass_in_electron_masses": 0.664, "unscreened_plasma_energy_eV": 1.69}, "undoped_in_a_uniform_background": {"gap_change_eV": 0.0, "fermi_level_below_the_valence_edge_eV": 0.238, "absorption_edge's_rise_eV": 0.43, "optical_mass_in_electron_masses": 0.685, "unscreened_plasma_energy_eV": 1.66}, "undoped_with_rigid_bands": {"fermi_level_below_the_valence_edge_eV": 0.231, "absorption_edge's_rise_eV": 0.424, "optical_mass_in_electron_masses": 0.687, "unscreened_plasma_energy_eV": 1.66, "states_at_the_fermi_level_per_eV_cm3": 9.2e+21}}, "band_at_the_fermi_surface": {"slope_over_the_undoped_band's": 1.03, "at_each_pair_of_k_points": [1.03, 1.04, 1.04, 1.04], "with_only_the_seven_nearest_put_down_to_the_array": 1.02, "with_the_array's_own_slowing": 0.91, "weight_kept_percent": 72, "on_the_dopant_percent": 16.0, "mostly_in_its_shell": "p", "on_the_replaced_atom_when_undoped_percent": 5.0}, "scattering_potential_for_holes_eV_ang3": 100.0}, "r²SCAN, a meta-GGA": {"k_mesh": "6×6×6, shifted off Γ", "spin": "It was run without spin.", "outcome": "Each dopant gives 1 free hole to the host's valence band, or 1.4×10²¹ cm⁻³.", "undoped_gap_eV": 1.85, "gap_change_eV": -0.041, "conduction_edge": {"shift_eV": 0.155, "weight_kept_percent": 99, "on_the_dopant_percent": 3.2}, "valence_edge": {"shift_eV": 0.196, "weight_kept_percent": 90, "on_the_dopant_percent": 12.0, "split_between": [{"shift_eV": -0.558, "weight_percent": 9}, {"shift_eV": 0.196, "weight_percent": 89}]}, "free_holes": {"with_the_dopant": {"fermi_level_below_the_valence_edge_eV": 0.183, "fermi_level_below_the_conduction_edge_eV": 1.991, "absorption_edge's_rise_eV": 0.332, "optical_mass_in_electron_masses": 0.696, "unscreened_plasma_energy_eV": 1.65}, "undoped_in_a_uniform_background": {"gap_change_eV": 0.037, "fermi_level_below_the_valence_edge_eV": 0.223, "absorption_edge's_rise_eV": 0.451, "optical_mass_in_electron_masses": 0.718, "unscreened_plasma_energy_eV": 1.62}, "undoped_with_rigid_bands": {"fermi_level_below_the_valence_edge_eV": 0.225, "absorption_edge's_rise_eV": 0.415, "optical_mass_in_electron_masses": 0.71, "unscreened_plasma_energy_eV": 1.63, "states_at_the_fermi_level_per_eV_cm3": 9.5e+21}, "rigid_bands'_change_with_spin_orbit_coupling": {"fermi_level's_depth_eV": 0.102, "optical_mass_percent": 27}}, "band_at_the_fermi_surface": {"slope_over_the_undoped_band's": 1.02, "at_each_pair_of_k_points": [1.01, 1.02, 1.02, 1.02], "with_only_the_seven_nearest_put_down_to_the_array": 1.0, "with_the_array's_own_slowing": 0.89, "weight_kept_percent": 71, "on_the_dopant_percent": 15.0, "mostly_in_its_shell": "p", "on_the_replaced_atom_when_undoped_percent": 4.8}, "scattering_potential_for_holes_eV_ang3": 100.0}, "TASK, a meta-GGA made for band gaps": {"k_mesh": "6×6×6, shifted off Γ", "spin": "It was run without spin.", "outcome": "Each dopant gives 1 free hole to the host's valence band, or 1.4×10²¹ cm⁻³.", "undoped_gap_eV": 2.808, "gap_change_eV": -0.055, "conduction_edge": {"shift_eV": 0.162, "weight_kept_percent": 99, "on_the_dopant_percent": 3.0}, "valence_edge": {"shift_eV": 0.216, "weight_kept_percent": 89, "on_the_dopant_percent": 12.0, "split_between": [{"shift_eV": -0.567, "weight_percent": 10}, {"shift_eV": 0.216, "weight_percent": 89}]}, "free_holes": {"with_the_dopant": {"fermi_level_below_the_valence_edge_eV": 0.179, "fermi_level_below_the_conduction_edge_eV": 2.933, "absorption_edge's_rise_eV": 0.306, "optical_mass_in_electron_masses": 0.698, "unscreened_plasma_energy_eV": 1.65}, "undoped_in_a_uniform_background": {"gap_change_eV": 0.046, "fermi_level_below_the_valence_edge_eV": 0.226, "absorption_edge's_rise_eV": 0.454, "optical_mass_in_electron_masses": 0.717, "unscreened_plasma_energy_eV": 1.63}, "undoped_with_rigid_bands": {"fermi_level_below_the_valence_edge_eV": 0.228, "absorption_edge's_rise_eV": 0.409, "optical_mass_in_electron_masses": 0.71, "unscreened_plasma_energy_eV": 1.63, "states_at_the_fermi_level_per_eV_cm3": 9.3e+21}}, "band_at_the_fermi_surface": {"slope_over_the_undoped_band's": 1.02, "at_each_pair_of_k_points": [1.01, 1.02, 1.02, 1.02], "with_only_the_seven_nearest_put_down_to_the_array": 0.99, "with_the_array's_own_slowing": 0.88, "weight_kept_percent": 69, "on_the_dopant_percent": 16.0, "mostly_in_its_shell": "p", "on_the_replaced_atom_when_undoped_percent": 4.8}, "scattering_potential_for_holes_eV_ang3": 110.0, "notes": ["The mass with the dopant is rough, and may change much with the cell, since the band keeps only 69% of its weight at the sampled k-points."]}, "LAK, a meta-GGA made for gaps and bonding": {"k_mesh": "6×6×6, shifted off Γ", "spin": "It was run without spin.", "outcome": "Each dopant gives 1 free hole to the host's valence band, or 1.4×10²¹ cm⁻³.", "undoped_gap_eV": 2.324, "gap_change_eV": -0.053, "conduction_edge": {"shift_eV": 0.153, "weight_kept_percent": 99, "on_the_dopant_percent": 2.9}, "valence_edge": {"shift_eV": 0.206, "weight_kept_percent": 89, "on_the_dopant_percent": 12.0, "split_between": [{"shift_eV": -0.541, "weight_percent": 10}, {"shift_eV": 0.206, "weight_percent": 89}]}, "free_holes": {"with_the_dopant": {"fermi_level_below_the_valence_edge_eV": 0.175, "fermi_level_below_the_conduction_edge_eV": 2.446, "absorption_edge's_rise_eV": 0.305, "optical_mass_in_electron_masses": 0.725, "unscreened_plasma_energy_eV": 1.62}, "undoped_in_a_uniform_background": {"gap_change_eV": 0.025, "fermi_level_below_the_valence_edge_eV": 0.219, "absorption_edge's_rise_eV": 0.427, "optical_mass_in_electron_masses": 0.741, "unscreened_plasma_energy_eV": 1.6}, "undoped_with_rigid_bands": {"fermi_level_below_the_valence_edge_eV": 0.22, "absorption_edge's_rise_eV": 0.403, "optical_mass_in_electron_masses": 0.734, "unscreened_plasma_energy_eV": 1.61, "states_at_the_fermi_level_per_eV_cm3": 9.7e+21}}, "band_at_the_fermi_surface": {"slope_over_the_undoped_band's": 1.01, "at_each_pair_of_k_points": [1.0, 1.01, 1.01, 1.01], "with_only_the_seven_nearest_put_down_to_the_array": 0.99, "with_the_array's_own_slowing": 0.87, "weight_kept_percent": 69, "on_the_dopant_percent": 16.0, "mostly_in_its_shell": "p", "on_the_replaced_atom_when_undoped_percent": 4.8}, "scattering_potential_for_holes_eV_ang3": 100.0, "notes": ["The mass with the dopant is rough, and may change much with the cell, since the band keeps only 69% of its weight at the sampled k-points."]}, "agreement": "The methods agree on the number of free carriers. At the undoped lattice the gap narrows in HSE06, r²SCAN, TASK and LAK. Against the rigid bands', the optical mass changes by no more than 8% in HSE06, r²SCAN, TASK and LAK."}, "run_times": ["PBEsol relaxation of a doped cell in VASP, 6 runs (64 atoms): 454 to 918 s each on 8 vCPUs (AMD EPYC).", "r²SCAN relaxation of a doped cell in VASP, 2 runs (64 atoms): 1,703 to 9,662 s each on 32 vCPUs (AMD EPYC, Intel Xeon).", "r²SCAN relaxation of a doped cell in VASP (32 atoms): 568 s on 8 vCPUs (AMD EPYC).", "r²SCAN bands of the doped cell in VASP (32 atoms): 808 s on 16 vCPUs (AMD EPYC).", "r²SCAN stress of the doped cell in VASP (32 atoms): 1,200 s on 16 vCPUs (AMD EPYC).", "r²SCAN stress of the undoped cell in VASP (32 atoms): 493 s on 16 vCPUs (AMD EPYC).", "r²SCAN bands of the undoped cell in VASP (32 atoms): 495 s on 32 vCPUs (AMD EPYC).", "r²SCAN bands of the undoped cell with carriers in a uniform background in VASP (32 atoms): 381 s on 32 vCPUs (AMD EPYC).", "TASK bands of the doped cell in VASP (32 atoms): 765 s on 16 vCPUs (AMD EPYC).", "TASK bands of the undoped cell in VASP (32 atoms): 371 s on 32 vCPUs (AMD EPYC).", "TASK bands of the undoped cell with carriers in a uniform background in VASP (32 atoms): 654 s on 32 vCPUs (AMD EPYC).", "LAK bands of the doped cell in VASP (32 atoms): 680 s on 16 vCPUs (AMD EPYC).", "LAK bands of the undoped cell in VASP (32 atoms): 304 s on 32 vCPUs (AMD EPYC).", "LAK bands of the undoped cell with carriers in a uniform background in VASP (32 atoms): 801 s on 32 vCPUs (Intel Xeon).", "HSE06 bands of the doped cell in VASP (32 atoms): 1,395 s on 32 vCPUs (AMD EPYC).", "HSE06 bands of the undoped cell in VASP (32 atoms): 1,383 s on 32 vCPUs (AMD EPYC).", "HSE06 bands of the undoped cell with carriers in a uniform background in VASP (32 atoms): 1,270 s on 32 vCPUs (AMD EPYC)."]}